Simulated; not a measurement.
{"formula": "MgHgZn2Se4", "space_group": "I-42m", "property": "point defect", "of": {"defect": "Se vacancy"}, "method": {"name": "r²SCAN+rVV10 supercell at one k-point, searched from several starting structures in PBEsol, corrected for its size, and set against HSE06's band edges", "program": "VASP 6.6.1, with our DFT code for the band edges and the permittivity, and pydefect 0.10.1 for the correction", "known_error": "Seven anion vacancies' levels were 0.6 eV from measured ones on average; formation energies were 0.5 eV off for Schottky and Frenkel pairs, nearly all in halides, and a like calculation of neutral oxygen vacancies was 0.8 eV off."}, "notes": ["Charges from +2 to −2 were calculated, in a supercell of 48 atoms whose images lie 10.9 Å apart. There, at one mean-value k-point, away from Γ, VASP relaxed 14 defect structures with PBEsol, and then, with r²SCAN+rVV10, the best at each charge that the defect held. A relaxation stops, often at its first step in the second functional, once it is predicted to gain under 4 meV more in the first or 8 meV in the second, and that gain is counted. One that runs out of steps may have up to 50 meV left. The size correction (after Kumagai and Oba) uses a static permittivity of 10.7 to 10.8 by axis.", "Only the nearest neighbours are listed, so longer bonds may be left out.", "The remaining notes are on the crystal's structure and ground state.", "The gap in r²SCAN+rVV10 is typically 20 to 30% too narrow, by our tests.", "With spin–orbit coupling a gap in r²SCAN+rVV10 is usually too narrow, so it needn't be nearer the real one than the gap without."], "values": {"host_band_gap_eV": 1.98, "stable_charges": [2, 0], "transition_levels": [{"charges": "+2/0", "above_valence_band_eV": 0.68, "below_conduction_band_eV": 1.3}], "formation_energy_with_fermi_level_at_valence_band_top_eV": {"+2": 0.49, "+1": 1.64, "0": 1.85, "-1": 4.34, "-2": 6.37}, "formation_energy_with_fermi_level_in_mid_gap_eV": 1.85, "growth_for_these_energies": {"favours_the_defect": "most", "chemical_potentials_from_elements_at_0_K_eV": {"Se": -0.51}, "in_equilibrium_with": ["the phases into which the crystal would decompose, in its place", "elemental Hg", "solid HgSe from the Materials Project"]}, "opposite_growth": {"chemical_potentials_from_elements_at_0_K_eV": {"Se": -0.07}, "in_equilibrium_with": ["the phases into which the crystal would decompose, in its place", "solid MgSe from the Materials Project", "solid MgSe₂ from the Materials Project"], "adds_to_formation_energy_eV": 0.44}, "capture_of_a_carrier": {"charge_before": 1, "captures": "hole", "zero_phonon_line_eV": 1.15, "relaxation_energy_eV": 1.36, "mean_phonon_energy_meV": 9, "huang_rhys_factor": 154.1, "classical_barrier_to_nonradiative_capture_eV": 0.01, "emission_peak_if_radiative_eV": null, "emission_width_at_300_K_eV": null}}, "structure": {"cell": {"a": 5.789, "c": 11.845}, "sites": [["Mg", "2a", 0, 0, 0], ["Hg", "2b", 0, 0, 0.5], ["Zn", "4d", 0, 0.5, 0.25], ["Se", "8i", 0.2421, 0.2421, 0.1352]], "relaxed_in": "r²SCAN+rVV10", "starting_structure": "a calculated one from the Alexandria database"}, "ground_state": {"method": "r²SCAN+rVV10", "program": "our DFT code", "energy_above_hull_meV_per_atom": 29, "magnetic_order": "none"}, "notes_on_the_results": {"notes": ["Aligned by the mean electrostatic potential, HSE06's valence-band top lies 0.30 eV below r²SCAN+rVV10's, and its conduction-band bottom 0.23 eV above r²SCAN+rVV10's, whose gap is 1.44 eV with the supercell's settings. These values leave out spin–orbit coupling, which narrows the ground state's gap by 0.11 eV. Unless it is said below, a deep level stays put while those edges move, so its depth changes by that edge's shift.", "The level (+2/0) takes more than one electron at once (negative U), and there the charge +1 lies 0.47 eV higher.", "At a charge of +2, its 2 nearest Zn (at first 2.46 Å away) move about 0.65 Å outwards, its nearest Mg (at first 2.55 Å away) moves about 0.55 Å outwards, and its nearest Hg (at first 2.65 Å away) moves about 0.55 Å outwards. At a charge of 0, one Hg atom nearby moves 1.4 Å towards the site, and then has 1 Mg at 2.81 Å, 3 Se at 3.01 to 3.23 Å and 1 Zn at 3.35 Å.", "At a charge of −2 it or the atoms near it can rearrange, but the best such structure that was found misses being stable by 0.57 eV where it comes nearest: one Hg atom nearby moves 1.3 Å towards the site, and then has 1 Mg at 2.70 Å, 3 Se at 3.07 to 3.23 Å and 2 Zn at 3.13 to 3.22 Å.", "These energies put the crystal 29 meV per atom above its competing phases of other formulas, which is within the functional's error, so it is taken as level with them, which narrows the chemical potentials' range or fixes them.", "At a charge of +1 the defect can capture a hole from the valence-band top, which frees 1.15 eV. The atoms then move, by 17.6 amu^½ Å in mass-weighted distance, and give 1.36 eV to phonons, which is more than that, so it gives off no light. Of that relaxation, 0.09 eV is the correction for the cell's size, mostly for the ions' polarisation beyond it. The motion and its forces are only those within the cell. By the forces that set off that motion, the phonons' mean energy is 9 meV, and so the Huang–Rhys factor is 154. The two states' parabolas cross 0.01 eV up, which is the classical barrier to capture without light. Any error in HSE06's gap passes into these energies. This capture is at the level (+2/+1), 1.15 eV above the valence-band top and 0.82 eV below the conduction-band bottom. That isn't among the levels above, since the state at a charge of +1 misses being stable by 0.47 eV where it comes nearest. In that state, with one unpaired electron and 63% of the atoms' spin on one Hg and two Se, its 2 nearest Zn (at first 2.46 Å away) move about 0.65 Å outwards, its nearest Mg (at first 2.55 Å away) moves about 0.1 Å inwards, and its nearest Hg (at first 2.65 Å away) moves about 0.6 Å inwards. Stiff modes rule the phonons' mean energy, so the Huang–Rhys factor is a lower bound. In our tests in GaN, this method's emission peaks were 0.15 to 0.9 eV too low."]}, "run_times": {"this_property": ["Our DFT code, r²SCAN single point, 2 runs (8 atoms): 5 s (75 k-points) and 17 s (200 k-points) on 4 vCPUs (AMD EPYC).", "Our DFT code, r²SCAN single point with band energies, 2 runs (8 atoms, 75 k-points): 11 s (bands at 3 k-points) and 13 s (bands at 49 k-points) on 4 vCPUs (AMD EPYC).", "Our DFT code, HSE06 single point (8 atoms, 75 k-points): 39 s on 16 vCPUs (AMD EPYC).", "Our DFT code, r²SCAN single point with band energies (8 atoms, 5×5×5 k-mesh, bands at 4 k-points): 11 s on 4 vCPUs (AMD EPYC).", "Our DFT code, r²SCAN DFPT Γ-point phonons, permittivity and Born charges with their ground state (8 atoms, 147 k-points, further k-points of its own for the field's response): 54 s on 16 vCPUs (AMD EPYC).", "pydefect, finite-size charge corrections, 17 runs: 2 to 3 s each on 4 vCPUs (AMD EPYC), summing to 41 s.", "Its runs, timed or not, include those on the perfect crystal, and any on an element, but not those behind its hull of competing phases."]}}